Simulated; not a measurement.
{"formula": "NiPt2Sn4", "space_group": "R-3m", "property": "relaxed structure and formation energy", "method": {"name": "r²SCAN", "program": "our DFT code", "known_error": "On alloys and other crystals with few anions or none in our tests, it missed measured formation enthalpies by 0.05 eV per atom and volumes by 1.5% on average. Its competing phases and elements may have used one too. Put on one zero, their energies agreed within 0.13 meV per atom in nine of ten, but about one magnetic run in fifty ended in another state."}, "notes": ["A learned potential took the relaxation's first steps, and DFT finished it. No distortion of lower symmetry was looked for, except any that an order of spins or orbitals brings, so the crystal may be unstable against one.", "The values with spin–orbit coupling rest on a further run, with no atom moved. All the others leave it out. In our tests on six compounds, our DFT code and VASP differed by 0.01 eV per atom on average in the coupling's effect on the formation energy.", "The hull is built from a list of measured and predicted phases of these elements, in the same method. Most of those were relaxed by a learned potential and then loosely by DFT, which in a few left the potential's cell as it was.", "In our tests the cohesive energies of 22 transition metals missed by 0.4 eV per atom on average, and a compound carries its elements' errors in proportion.", "The states at the Fermi level are averaged over about 0.1 eV.", "A label such as Sn1 counts that element's sites, in the structure's order.", "The formation energy is relative to ferromagnetic fcc Ni, fcc Pt and grey Sn.", "Our list of phases has no other structure of this formula, so none was compared.", "r²SCAN puts grey tin, the reference for Sn, about 0.1 eV per atom too far below white tin, the metal (against the real difference in Mehl et al., arXiv:2010.07168). So a metal's formation energy can be about 0.1 eV too high for each Sn atom, as our fit to measured intermetallics also finds, with a wide scatter. That changes its energy above the hull only where elemental Sn is a competing phase."], "values": {"formation_energy_eV_per_atom": -0.409, "energy_above_hull_meV_per_atom": 25, "cohesive_energy_eV_per_atom": 4.56, "band_gap_eV": 0.0, "states_at_fermi_level_per_eV_per_atom": 0.32, "unenhanced_sommerfeld_coefficient_mJ_per_K2_per_mol_of_atoms": 0.76, "density_g_per_cm3": 10.78, "volume_Å3_per_atom": 20.32, "magnetic_order": "none", "formation_energy_with_spin_orbit_eV_per_atom": -0.392, "band_gap_with_spin_orbit_eV": 0.0, "states_at_fermi_level_with_spin_orbit_per_eV_per_atom": 0.33, "dimensions_of_bonding": 3, "is_polar": false, "nearest_neighbours_Å": {"Ni–Pt": 2.58, "Pt–Sn": 2.66, "Ni–Sn": 2.71}, "neighbours": {"Ni": "2 Pt at 2.58 Å and 6 Sn at 2.71 Å", "Pt": "1 Ni at 2.58 Å and 7 Sn (3 at 2.66, 3 at 2.84 and 1 at 2.91 Å)", "Sn1": "4 Pt (3 at 2.66 and 1 at 2.91 Å) and 6 Sn (3 at 3.08 and 3 at 3.48 Å)", "Sn2": "3 Ni at 2.71 Å, 3 Pt at 2.84 Å and 6 Sn (3 at 3.37 and 3 at 3.48 Å)"}, "lowest_mixture_of_other_formulas": [{"formula": "NiPtSn2", "space_group": "P-3m1", "share_of_atoms": 0.571, "formation_energy_eV_per_atom": -0.432, "structure_is_by_analogy": true}, {"formula": "PtSn2", "space_group": "Fm-3m", "share_of_atoms": 0.429, "formation_energy_eV_per_atom": -0.438, "structure_is_from": "the Materials Project"}], "energy_above_that_mixture_meV_per_atom": 25}, "structure": {"cell": {"a": 4.246, "c": 27.338}, "sites": [["Ni", "3a", 0, 0, 0], ["Pt", "6c", 0, 0, 0.0945], ["Sn", "6c", 0, 0, 0.2009], ["Sn", "6c", 0, 0, 0.3755]], "relaxed_in": "r²SCAN", "before_relaxation": {"source": "a calculated one from the Alexandria database", "space_group": "R-3m", "cell": {"a": 4.297, "c": 27.611}, "sites": [["Ni", "3a", 0, 0, 0], ["Pt", "6c", 0, 0, 0.0944], ["Sn", "6c", 0, 0, 0.2013], ["Sn", "6c", 0, 0, 0.3755]]}}, "notes_on_the_results": {"notes": ["The relaxed crystal is itself among the listed phases, one from Alexandria.", "No lower state came from starting with parallel or opposed spins."]}, "run_times": {"relaxation_and_ground_state": ["The learned potential PET-OMat, first guess at the structure, which DFT may not use (7 atoms): 11 s on 4 vCPUs (AMD EPYC).", "Our DFT code, r²SCAN single point, 7 runs (7 atoms): from 8 s (81 k-points, spin-polarised) to 18 s (338 k-points, spin-polarised, light settings) on 4 vCPUs (AMD EPYC), summing to 93 s.", "Our DFT code, r²SCAN single point, 3 runs (14 atoms, spin-polarised, light settings): from 10 s (169 k-points) to 36 s (196 k-points) on 16 vCPUs (AMD EPYC), summing to 62 s.", "Our DFT code, r²SCAN relaxation (7 atoms, 338 k-points, 5 steps): 17 s on 4 vCPUs (AMD EPYC).", "Our DFT code, r²SCAN single point with band energies (7 atoms, 392 k-points, bands at 180 k-points): 25 s on 4 vCPUs (AMD EPYC).", "Our DFT code, r²SCAN single point with density of states (7 atoms, 196 k-points, 1,568-point k-mesh for the density of states): 31 s on 4 vCPUs (AMD EPYC).", "Our DFT code, r²SCAN+SOC single point with density of states (7 atoms, 196 k-points, 1,568-point k-mesh for the density of states): 22 s on 16 vCPUs (AMD EPYC).", "Together these used 34 vCPU-minutes."]}}